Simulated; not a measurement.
{"film": "amorphous In–Zn oxide (In:Zn = 5:1)", "defect": "one added F", "series": "Added F atoms in amorphous In–Zn oxide (In:Zn = 5:1), from site to site", "method": "Plane-wave PAW DFT in our DFT code, at the one k-point (¼, ¼, ¼) and at the film's own fixed lattice. r²SCAN found the structures, with the middle of a smooth cutoff at 330 eV in the searches and then at 540 eV. HSE06, DD-PBE0 and HISS are single points at those structures, at 510 eV. DD-PBE0 has 1/ε∞ = 0.244 of exact exchange, by the film's calculated ε∞, and HISS is a double range-separated hybrid. An even number of electrons was relaxed without spin, and then tested for a lower magnetic state in r²SCAN, but not in the hybrids. \"HSE06, relaxed\" is no single point, but has each structure converged again in HSE06. At each charge DFT relaxed starting structures about the site. Where a first round of those gave a form of the wanted sort, with an even number of electrons, a learned potential proposed more. The lowest form of that sort was taken, which needn't be the lowest in the cell. Where hops were searched, it then settled, step by step, into any lower minimum that it reaches with its charge kept, either over less than 0.2 eV or, if that minimum is no hop away, by a way no higher than its lowest hop. The film wasn't annealed about it. Only the ion F⁻ was searched, between the film's atoms or in the place of an O that it pushes out. The first starts lay within about 3.5 Å of the chosen O, and were followed wherever they relaxed to. A formation energy has the Fermi level at the same method's conduction edge, counts F from ½F₂ at rest, and has Kumagai and Oba's correction for a charge's images. The edges are from a 2×2×2 mesh through Γ. Electrons that spread over more than a quarter of the atoms are the band's, and give no value. Atoms' charges and spins, lengths and harmonic wavenumbers are r²SCAN's, the last with all but the defect's own atoms held. A free energy adds the ideal gases, those atoms' modes and an O₂'s spin states, less the chosen O's three modes for each O of the film that those atoms include or replace, and no other change in the film's vibrations or edges. To see whether the glass itself had relaxed, each of r²SCAN's forms was undone and relaxed, which can miss a gain. A form one hop away wasn't, and may include one. It's the end of a hop that was recorded, and others may end lower. In, Ga and Zn count as bonded to O, F or N within 2.65, 2.35 and 2.5 Å, and to Cl within 0.35 more. Two anions are bonded within 2.1 Å, or 2.3 with Cl. A metal's count of O leaves out an added O₂. Its bond to O is broken or made if it passes that length by 0.15 Å on both sides. Coordinates are in Å from the middle of the defect's anions, or from the O that has most of a lone hole, as are a form's distances to the chosen site and to other forms. The film's change leaves out any atom that is added or taken out, with its bonds.", "film's_making": "The film is modelled by 7 cubic, periodic and stoichiometric cells of 174 atoms, with no surface and no hydrogen of their own. A learned potential cooled each from a melt, at 30 K/ps from 1,900 to 700 K, at no pressure. Most compositions were cooled more slowly, but those like this one then tend to crystallise. 1 more of this film's cells was dropped for beginning to crystallise. r²SCAN relaxed the cells to zero pressure, though a cube keeps a shear stress of about 1 GPa, and aged them: it put a vacancy (neutral, and +2) or a proton at each O, or a hydride beside each metal atom, relaxed, undid that and relaxed again, and kept any form that was over 0.04 eV lower with no O–O or metal–metal bond. A wider search can still find lower ones. A sputtered or ALD film isn't made so, and its structure may differ.", "known_errors": "At 30 sites of ten such defects in three compositions, r²SCAN's search was repeated with up to twice the starts and other random shakes. Of their 55 forms, 51 kept their energy within 0.05 eV. The other four differed by 0.3 to 0.5 eV (20 to 35% of r²SCAN's mean gap), two each way, so a search can miss a lower form. In cells four times as large, relaxed again in r²SCAN at the lower cutoff and with no new search, 55 formation energies moved by 0.13 eV, and 39 levels by 0.12 (root mean squares; both about 9% of that gap). Those of charged added O, of two holes and of two trapped electrons moved by up to 0.5. At the same structures, 16 r²SCAN levels differed in VASP by 0.04 eV, and 47 formation energies by 0.08 (root mean squares; 3 and 6% of that gap).", "lab_check": "No energy or level of this defect in an amorphous film was compared with a measurement, so those and their trends with composition are unchecked. In crystals, the enthalpies of making ZnF₂ and GaF₃ from their metals' oxides and F₂, with O₂ given off, were compared with measured ones, at 298 K and with r²SCAN's harmonic modes. HSE06's were 2.5% off (0.05 eV for each F; a root mean square), within our bar of 0.2 eV, r²SCAN's and DD-PBE0's 3%, and HISS's 6%. HSE06's gap of amorphous InGaZnO₄ is 21% under measured ones, and DD-PBE0's and HISS's are 8 to 9% over.", "cell": {"atoms": "In60 Zn12 O102", "side_Å": 13.24, "film's_density_g/cm³": 6.63}, "site": "cell 3, site 139, an O that was chosen at random, apart from its cell's others", "cell's_gap_eV": {"r²SCAN": 0.94, "HSE06": 1.91, "DD-PBE0": 2.54, "HISS": 2.8, "HSE06, relaxed": 2.0}, "calculated_static_permittivity_in_the_correction": 15.4, "charges": [{"charge": "−1", "starting_structures": "45", "it_is": "a fluoride ion", "its_anions": [{"atom": "F", "its_metals_(and_how_many_O_each_has)": "In at 2.17 Å (5 O), Zn at 2.27 Å (4 O), Zn at 2.35 Å (4 O)", "Bader_charge_e": -0.81}], "from_the_chosen_site_Å": 4.55, "film's_change": {"furthest_move": "O by 0.39 Å", "bonds_broken": "1 In–O", "bonds_made": "1 In–O"}, "atoms_within_3.5_Å_xyz": "F 0.00 0.00 0.00; In 2.06 0.69 -0.11; Zn -2.02 0.97 0.33; Zn -0.85 -1.97 0.95; Zn -0.42 0.71 2.43; O 1.81 -0.76 -1.73; O -2.12 -0.59 1.47; O 0.39 -1.25 2.39; O -1.28 2.27 -0.90; O 1.55 1.19 1.99; Zn 0.27 -2.00 -2.03; O -0.74 -2.99 -0.76; O 1.88 2.35 -1.36; O -1.47 2.38 1.81; O -0.78 -0.79 -3.29", "its_own_atoms'_wavenumbers_cm⁻¹": [344, 219, 196], "formation_energy_eV": {"r²SCAN": -2.47, "HSE06": -2.38, "DD-PBE0": -2.66, "HISS": -3.03, "HSE06, relaxed": -2.47}, "of_which_the_images'_correction_in_r²SCAN_eV": 0.07, "to_add_for_a_free_energy_eV": {"against": "1 bar of F₂", "100 °C": 0.31, "250 °C": 0.43}}], "note_on_the_runs": "A run of rough relaxations has up to four, with the time of all and the steps of the longest.", "run_times": ["rough r²SCAN relaxations of a search, in our DFT code, 13 runs (174 to 175 atoms): 86 to 769 s each on 4 vCPUs (AMD EPYC).", "relaxations with a learned potential, and not DFT (175 atoms): 7 s on one shared H100.", "r²SCAN relaxation and single point, in our DFT code, 2 runs (174 to 175 atoms): 179 to 207 s each on 8 vCPUs (AMD EPYC).", "single points in HSE06, DD-PBE0, HISS, with the search for lower states, in our DFT code, 2 runs (174 to 175 atoms): 40 to 49 s each on one H100.", "HSE06 relaxation and single point, in our DFT code, 2 runs (174 to 175 atoms): 23 to 25 s each on one H100.", "r²SCAN force constants by finite differences, in our DFT code, 2 runs (174 to 175 atoms): 288 to 294 s each on 8 vCPUs (AMD EPYC).", "the molecule F₂ in each method, with its modes, in our DFT code (2 atoms): 262 s on 8 vCPUs (AMD EPYC 9755).", "rough r²SCAN relaxations of a search, in our DFT code (174 atoms): 53 s on 8 vCPUs (AMD EPYC).", "single points in r²SCAN, HSE06, DD-PBE0, HISS, with the search for lower states, in our DFT code (174 atoms): 148 s on one H100.", "single points in HSE06, with the search for lower states, in our DFT code (174 atoms): 44 s on one H100."]}